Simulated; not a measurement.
{"property": "binding energies and charge levels of a defect pair", "host": "zinc-blende AlAs", "formula": "AlAs", "space_group": "F-43m", "defect": "C on a site of As next to a vacancy of As", "symbol": "C_As–v_As", "method": "The defects' values and the gaps are calculated by DFT, and not measured. The main ones are the hybrid HSE06's, with r²SCAN's beside them where those were obtained. The program is the DFT code, a plane-wave PAW code, at 420 eV, with one mean-value k-point in each supercell. In every functional the cell is held at r²SCAN's lattice, and the host's sites and the distances between them are r²SCAN's. At each charge r²SCAN relaxed many starts in the small cell (sites, bonds made or broken, spins and random moves), and the best of those in the main cell. HSE06 then relaxed the best few at the charges that might be stable, with further starts where a carrier might settle on one atom. In the main cell the lowest states' energies add r²SCAN's change from that k-point to a 2×2×2 mesh. Charged cells have Kumagai and Oba's correction (Phys. Rev. B 89, 195205), by our own code, with the static permittivity. Band edges are the perfect crystal's in the same functional, a hybrid's from a coarse mesh plus r²SCAN's change to a fine one, and they aren't shifted to the measured gap. As a check of the size, r²SCAN's lowest structures were relaxed again in the large cell. There is no spin–orbit coupling, dispersion term or vibrational energy. Each run's spin is collinear and fixed. Open shells with no net spin were tried only on dangling bonds in a covalent crystal, or where some moments had turned over by themselves. Holes on separate anions were mostly tried only with parallel spins, so their net spin is undecided.", "known_error": "Against 60 measured levels of pairs, most of them in Si and none a deep one in an oxide, this method's HSE06 missed by 0.09 eV on average and by at most 0.42, so close levels or spins may be in the wrong order, and 14 of the 60 came out metastable or at or beyond a band's edge. Against 18 measured binding energies HSE06 missed by 0.21 eV on average and by at most 0.74, nearly always binding too strongly. Other functionals' values weren't checked against measurements. Levels in wide-gap oxides and nitrides are probably less sure, since they move with the share of exact exchange. The large cell moved about 95% of r²SCAN's levels and bindings by 0.09 eV or less, though it tends to move a layered host's further. Searching 61 defects again, with three times the random moves, found a lower state in HSE06 for 5 of them, by 0.2 to 0.5 eV, and at 7 of 183 stable charges.", "definitions": "The two parts are nearest neighbours of their kinds of site, and an interstitial lies beside its partner or on an atom beside it. A binding energy is the separate parts' energy less the pair's, so it's positive where they attract. At a fixed charge the parts share it in the cheapest way that their counted states allow, which may leave a hole (h⁺) or an electron (e⁻) to the crystal. At a given Fermi level each has its own stable charge, and electrons come and go at that level. A neutral defect is the lowest of its neutral state and its charged ones with their carriers given to the crystal, at the band's edge or self-trapped. Each charge has the lowest sites, shape and spin that were found for it, so a level may join states on unlike sites. Levels are thermodynamic. Stable charges, structures and unlabelled values are HSE06's. A level at or just beyond an edge is of a localised state, and may lie inside the real gap, above all where HSE06's is too narrow. Another functional's values are for the same charges, from its own valence band, and may lie outside its own gap. They're left out where no such state was obtained in it, or its lowest isn't counted. A state isn't counted if a carrier has over 30% of its weight spread on the far half of the atoms, so shallow, hydrogen-like levels are missing, and such a donor or acceptor shows as charged across the gap. Nor is one in which the host breaks down at an extreme charge, by joining its anions with more holes than the parts bring or by further atoms leaving their sites, though most that have a milder charge's shape do count, as do most pairs with v_O at +2. Such states weren't searched in full. A state's energy is its cell's less the perfect cell's, with its electrons exchanged at the valence band's top and no reservoir for its atoms. Its nearest atoms are in Å from its middle. An atom's moment is the spin in its share of the cell, which can be a neighbour's dangling bond's. A small v is a vacancy.", "notes_with_values_in_HSE06_unless_they_name_another_method": [], "band_gap_eV": {"HSE06": 2.09, "r2SCAN": 1.82}, "binding_energies": {"at_fixed_charge": [{"reaction": "C_As(-1) + v_As(+3) → C_As–v_As(+2)", "binding_eV": {"HSE06": 1.18, "r2SCAN": 1.17, "r2SCAN_in_the_large_cell": 1.11}}, {"reaction": "C_As(-1) + v_As(+1) → C_As–v_As(0)", "binding_eV": {"HSE06": 0.6, "r2SCAN": 0.58, "r2SCAN_in_the_large_cell": 0.59}}, {"reaction": "C_As(-1) + v_As(-1) → C_As–v_As(-2)", "binding_eV": {"HSE06": -0.21, "r2SCAN": -0.2, "r2SCAN_in_the_large_cell": -0.18}}], "by_fermi_level_in_HSE06": [{"fermi_level": "the valence band's top", "reaction": "C_As(-1) + v_As(+3) → C_As–v_As(+2)", "binding_eV": {"HSE06": 1.18}}, {"fermi_level": "mid-gap", "reaction": "C_As(-1) + v_As(+1) → C_As–v_As(0)", "binding_eV": {"HSE06": 0.6}}, {"fermi_level": "the conduction band's bottom", "reaction": "C_As(-1) + v_As(-1) → C_As–v_As(-2)", "binding_eV": {"HSE06": -0.21}}], "between_neutral_defects_in_HSE06": {"binding_eV": {"HSE06": 1.98}, "with_their_carriers_in_the_crystal": ["C_As(-1)"]}}, "stable_charges_in_HSE06": [2, 0, -2], "charge_transition_levels": [{"transition": "(+2/0)", "above_valence_band_eV": {"HSE06": 0.62, "r2SCAN": 0.37, "r2SCAN_in_the_large_cell": 0.34}, "below_conduction_band_in_HSE06_eV": 1.47}, {"transition": "(0/-2)", "above_valence_band_eV": {"HSE06": 1.7, "r2SCAN": 1.52, "r2SCAN_in_the_large_cell": 1.5}, "below_conduction_band_in_HSE06_eV": 0.39}], "levels_of_metastable_charges_between": [{"transition": "(+2/+1)", "above_valence_band_eV": {"HSE06": 0.78, "r2SCAN": 0.45}, "below_conduction_band_in_HSE06_eV": 1.32}, {"transition": "(+1/0)", "above_valence_band_eV": {"HSE06": 0.47, "r2SCAN": 0.28}, "below_conduction_band_in_HSE06_eV": 1.62}, {"transition": "(0/-1)", "above_valence_band_eV": {"HSE06": 1.73, "r2SCAN": 1.49, "r2SCAN_in_the_large_cell": 1.48}, "below_conduction_band_in_HSE06_eV": 0.36}, {"transition": "(-1/-2)", "above_valence_band_eV": {"HSE06": 1.68, "r2SCAN": 1.54, "r2SCAN_in_the_large_cell": 1.52}, "below_conduction_band_in_HSE06_eV": 0.41}], "parts_alone": {"C_As": {"stable_charges_in_HSE06": [-1], "charge_transition_levels": []}, "v_As": {"stable_charges_in_HSE06": [3, 1, -1], "charge_transition_levels": [{"transition": "(+3/+1)", "above_valence_band_eV": {"HSE06": 0.33, "r2SCAN": 0.07, "r2SCAN_in_the_large_cell": 0.08}, "below_conduction_band_in_HSE06_eV": 1.76}, {"transition": "(+1/-1)", "above_valence_band_eV": {"HSE06": 1.29, "r2SCAN": 1.13, "r2SCAN_in_the_large_cell": 1.11}, "below_conduction_band_in_HSE06_eV": 0.8}], "levels_of_metastable_charges_between": [{"transition": "(+3/+2)", "above_valence_band_eV": {"HSE06": 0.46, "r2SCAN": 0.13, "r2SCAN_in_the_large_cell": 0.14}, "below_conduction_band_in_HSE06_eV": 1.63}, {"transition": "(+2/+1)", "above_valence_band_eV": {"HSE06": 0.2, "r2SCAN": 0.01, "r2SCAN_in_the_large_cell": 0.01}, "below_conduction_band_in_HSE06_eV": 1.89}, {"transition": "(+1/0)", "above_valence_band_eV": {"HSE06": 1.38, "r2SCAN": 1.14, "r2SCAN_in_the_large_cell": 1.13}, "below_conduction_band_in_HSE06_eV": 0.72}, {"transition": "(0/-1)", "above_valence_band_eV": {"HSE06": 1.21, "r2SCAN": 1.11, "r2SCAN_in_the_large_cell": 1.09}, "below_conduction_band_in_HSE06_eV": 0.88}]}}, "states": [{"method": "HSE06, with r²SCAN's change to the finer mesh in its energy", "charge": 2, "stable_for_fermi_levels_eV": [0.0, 0.62], "net_spin_μB": 0, "structure": "One C lies on a 4-fold site of As, with 4 Al at 1.94 to 2.04 Å. A 4-fold site of As is empty, 4.13 Å from the C.", "energy_eV": {"HSE06": 9467.975}, "of_which_Kumagai_Oba_correction_eV": 0.225, "nearest_atoms": ["C 1.46 -1.46 0.01", "Al 0.53 -0.53 1.45", "Al 2.61 -0.26 -1.13", "Al 0.26 -2.61 -1.13", "Al 2.65 -2.65 1.16", "Al -3.19 -0.31 -1.77", "Al 0.31 3.19 -1.77", "Al -3.24 3.24 1.75"]}, {"method": "HSE06, with r²SCAN's change to the finer mesh in its energy", "charge": 1, "stable_for_fermi_levels_eV": null, "net_spin_μB": 1, "structure": "One C lies on a 4-fold site of As, with 4 Al at 1.95 to 2.04 Å. A 4-fold site of As is empty, 4.11 Å from the C. Its largest moments, in μB, are 0.25 on Al, 0.22 on Al and 0.21 on Al.", "energy_eV": {"HSE06": 9468.75}, "of_which_Kumagai_Oba_correction_eV": 0.004}, {"method": "HSE06, with r²SCAN's change to the finer mesh in its energy", "charge": 0, "stable_for_fermi_levels_eV": [0.62, 1.7], "net_spin_μB": 0, "structure": "One C lies on a 4-fold site of As, with 4 Al at 1.95 to 2.03 Å. A 4-fold site of As is empty, 4.10 Å from the C.", "energy_eV": {"HSE06": 9469.216}, "of_which_Kumagai_Oba_correction_eV": 0, "nearest_atoms": ["C 1.45 -1.45 0.01", "Al 0.48 -0.48 1.40", "Al 2.57 -0.24 -1.15", "Al 0.24 -2.57 -1.15", "Al 2.64 -2.64 1.16", "Al -2.76 2.75 1.14", "Al -2.78 0.23 -1.33", "Al -0.23 2.78 -1.34"]}, {"method": "HSE06, with r²SCAN's change to the finer mesh in its energy", "charge": -1, "stable_for_fermi_levels_eV": null, "net_spin_μB": 1, "structure": "One C lies on a 4-fold site of As, with 4 Al at 1.95 to 2.03 Å. A 4-fold site of As is empty, 4.09 Å from the C. Of the host's other atoms, these have drawn together: Al–Al from 4.01 to 2.90 Å. Its largest moments, in μB, are 0.37 on Al and 0.11 on Al.", "energy_eV": {"HSE06": 9470.943}, "of_which_Kumagai_Oba_correction_eV": 0.208}, {"method": "HSE06, with r²SCAN's change to the finer mesh in its energy", "charge": -2, "stable_for_fermi_levels_eV": [1.7, 2.09], "net_spin_μB": 0, "structure": "One C lies on a 4-fold site of As, with 4 Al at 1.99 to 2.02 Å. A 4-fold site of As is empty, 4.07 Å from the C. Of the host's other atoms, these have drawn together: Al–Al from 4.01 to 2.85 Å.", "energy_eV": {"HSE06": 9472.623}, "of_which_Kumagai_Oba_correction_eV": 0.638, "nearest_atoms": ["C -1.46 0.03 -1.41", "Al -2.56 -1.17 -2.57", "Al -0.21 1.14 -2.52", "Al -2.63 1.21 -0.28", "Al 2.89 0.98 0.43", "Al -0.36 -0.88 0.02", "Al -0.08 0.96 2.27", "Al 2.96 -1.04 2.45"], "next_state_found": {"method": "HSE06, with r²SCAN's change to the finer mesh in its energy", "higher_by_eV": {"HSE06": 0.28}, "net_spin_μB": 0, "structure": "One Al lies between the sites, with 3 As at 2.56 to 2.82 Å and 2 Al at 2.75 Å. One C lies on a 4-fold site of As, with 4 Al at 1.95 to 2.03 Å. A 4-fold site of Al is empty, 1.04 Å from the Al and 6.25 Å from the C. A 4-fold site of As is empty, 1.51 Å from the Al and 4.08 Å from the C. The two empty sites are 2.46 Å apart. Those two atoms are 5.50 Å apart."}}, {"method": "HSE06, with r²SCAN's change to the finer mesh in its energy", "charge": -3, "stable_for_fermi_levels_eV": null, "net_spin_μB": 1, "structure": "One C lies on a 4-fold site of As, with 4 Al at 1.98 to 2.02 Å. A 4-fold site of As is empty, 4.11 Å from the C. Of the host's other atoms, these have drawn together: Al–Al from 4.01 to 2.85 Å, Al–Al from 4.01 to 2.82 Å and Al–Al from 4.01 to 2.87 Å. Its largest moments, in μB, are 0.18 on Al, 0.15 on Al and 0.10 on Al.", "energy_eV": {"HSE06": 9475.237}, "of_which_Kumagai_Oba_correction_eV": 1.271}], "search": {"charges_tried": [-4, -3, -2, -1, 0, 1, 2, 3, 4], "r2SCAN_relaxations_in_the_small_cell": 443, "r2SCAN_relaxations_in_the_main_cell": 76, "HSE06_relaxations": 18}, "host_crystal": {"lattice": "relaxed in r²SCAN", "primitive_cell_Å": ["2.8390 -2.8390 0.0000", "-2.8390 0.0000 -2.8389", "2.8390 2.8390 0.0000"], "atoms_Å": ["Al 0.0000 0.0000 0.0000", "As 1.4195 -1.4195 -1.4195"], "static_permittivity_in_r2SCAN_xx_yy_zz": [10.2, 10.2, 10.2], "supercells": {"small": {"atoms": 64, "nearest_image_Å": 11.4}, "main": {"atoms": 216, "nearest_image_Å": 17.0, "matrix": [[-3, -6, -3], [-3, 0, 3], [-3, 0, -3]], "k_point": [0.23, -0.23, -0.25]}, "large": {"atoms": 512, "nearest_image_Å": 22.7}}}, "run_times": ["search of many r²SCAN relaxations, four at a time, in the small cell, 14 runs (63 to 64 atoms): 929 to 2,429 s each on 16 vCPUs (AMD EPYC).", "r²SCAN relaxation, in the main cell, 78 runs: 5 to 15 s each on one H100.", "HSE06 band edges, in the primitive cell (2 atoms): 7 s on 32 vCPUs (AMD EPYC).", "r²SCAN band edges, in the primitive cell, 2 runs (2 atoms): 5 to 24 s each on 32 vCPUs (AMD EPYC).", "HSE06 relaxation, in the main cell, 19 runs: 11 to 47 s each on one H100.", "r²SCAN single point, in the main cell on 2×2×2 k-points, 24 runs: 8 to 18 s each on one H100.", "r²SCAN single point, in the main cell, 10 runs: 4 to 6 s each on one H100.", "r²SCAN relaxation, in the large cell, 5 runs: 11 to 31 s each on one H100."]}